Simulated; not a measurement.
{"formula": "RuSbP", "space_group": "Pmn2_1", "property": "effective masses", "method": {"name": "r²SCAN without spin–orbit coupling or phonons, as the bare bands' conductivity masses, averaged over each edge's carriers at 300 K", "program": "The DFT code and BoltzTraP2 26.3.1", "known_error": "We have no test on the edges of a gap that may lie between d levels, whose masses depend strongly on the functional."}, "notes": ["A carrier's mass is the harmonic mean over directions.", "The distance to the next band is the least at one k-point, among the states within 0.1 eV of the edge.", "Spin–orbit coupling on its heavy atoms can change the masses markedly.", "Coordinates of k are in the reciprocal axes of the conventional cell."], "caution": "Some of these results are doubtful; see the notes after them.", "structure": {"cell": {"a": 3.066, "b": 5.561, "c": 6.306}, "sites": [["Ru", "2a", 0, 0.2139, 0], ["Sb", "2a", 0, 0.413, 0.3786], ["P", "2a", 0, 0.063, 0.6466]], "relaxed_in": "r²SCAN", "starting_structure": "a calculated one from the Open Quantum Materials Database"}, "values": {"electron_mass_mₑ": 0.79, "electron_masses_by_direction_mₑ": {"along b": 0.45, "along a": 0.91, "along c": 2.1}, "electron_density_of_states_mass_mₑ": 1.5, "effective_density_of_conduction_states_at_300_K_per_cm3": 4.7e+19, "conduction_bottom_at": "near k = (0.26, 0, 0)", "distance_to_the_next_conduction_band_eV": 0.4, "hole_mass_mₑ": 0.9, "hole_masses_by_direction_mₑ": {"along c": 0.57, "along a": 1.3, "along b": 1.3}, "hole_density_of_states_mass_mₑ": 2.1, "effective_density_of_valence_states_at_300_K_per_cm3": 7.5e+19, "valence_top_at": "near k = (0.09, 0.42, 0)", "distance_to_the_next_valence_band_eV": 0.69}, "ground_state": {"method": "r²SCAN", "program": "dft", "energy_above_hull_meV_per_atom": 61, "magnetic_order": "none"}, "notes_on_the_results": {"notes": ["The gap of these bands, 0.28 eV, is well under HSE06's with spin–orbit coupling, 0.61, but HSE06 can overstate the gaps of such compounds, so either may be the nearer.", "The remaining notes are on the crystal's structure and ground state.", "In r²SCAN, a gap as narrow as this crystal's is often half the real one, or less."]}, "run_times": {"this_property": ["r²SCAN single point with band energies, 7 runs (6 atoms, 216 k-points): from 9 s (bands at 6 k-points) to 23 s (bands at 320 k-points) on 4 vCPUs (AMD EPYC), summing to 1.9 min.", "BoltzTraP2, band interpolation and Boltzmann transport (6 atoms, 4 bands, 612 irreducible k-points): 48 s on 4 vCPUs (AMD EPYC).", "Together these used 11 vCPU-minutes."]}}